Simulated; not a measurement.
{"formula": "CeIrGe3", "space_group": "I4mm", "property": "magnetic moments under pressure", "method": {"name": "r²SCAN, from cells of slightly less and more volume with the shape and atoms relaxed, at 0 K", "program": "dft", "known_error": "In our tests of r²SCAN on three strongly magnetic metals, the net moment's fall with pressure was within 12% of the measured one in two of them, but three times too small in YFe₂, and in 29 crystals whose d ln m/d ln V was 1 or more, another meta-GGA found no magnetic order in half, and typically differed by a factor of two in the rest."}, "notes": ["The values leave out spin–orbit coupling.", "The remaining notes are on the crystal's structure and ground state.", "r²SCAN leaves the 4f electron of trivalent Ce at the Fermi level, which can make an insulator a metal. A partly filled 4f shell has several states in r²SCAN, and a calculation can end in one that is up to 0.1 eV per atom above the lowest.", "r²SCAN can give a metal moments that are too large, or that the real one lacks, and can choose the wrong order."], "structure": {"cell": {"a": 4.419, "c": 10.062}, "sites": [["Ce", "2a", 0, 0, 0], ["Ir", "2a", 0, 0, 0.3387], ["Ge", "2a", 0, 0, 0.5767], ["Ge", "4b", 0, 0.5, 0.2346]], "relaxed_in": "r²SCAN", "starting_structure": "a calculated one from the Materials Project"}, "values": {"log_moment_slope_with_log_volume": 0.63, "hydrostatic_bulk_modulus_GPa": 111}, "ground_state": {"method": "r²SCAN", "program": "dft", "energy_above_hull_meV_per_atom": 0, "magnetic_order": "antiferromagnetic"}, "notes_on_the_results": {"notes": ["With 2% less and more volume (steps of 0.02 in ln V), and the shape and atoms relaxed, in the same magnetic order, the pressure changes by +2.33 and −2.12 GPa, which is a bulk modulus of 111 GPa. Each 1% of volume changes a by 0.34% and c by 0.32%.", "The integral of the spin density's size, which is 0.22 μB per atom, changes by −1.31% when squeezed and by +1.23% when stretched, so d ln m/d ln V is 0.63."]}, "run_times": {"this_property": ["r²SCAN relaxation in a fixed cell, 7 runs (10 atoms, 480 k-points, spin-polarised): from 2.4 min (2 steps) to 10 min (5 steps) on 16 vCPUs (AMD EPYC), summing to 29 min."]}}